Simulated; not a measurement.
{"formula": "Sr3AgSn3", "space_group": "C2/m", "property": "orbital make-up of the electronic states", "method": {"name": "r²SCAN, with Löwdin's projections of the states", "program": "our DFT code", "known_error": "In our tests on 61 crystals, our DFT code and VASP agreed within 0.05 eV on a centre and 1 point on a share nine times in ten, but another choice of orbitals often changes a share by 10 to 60% of itself, and typically moves a centre by 0.1 eV, or by 0.3 for an early metal's d and 0.7 for a metal's p."}, "notes": ["Our DFT code projects the states on free atoms' orbitals, made orthogonal by Löwdin's method, and our own script averages over energy, so counts and shares are approximate.", "A shell's centre is the mean energy of the middle 80% of its filled states, over all its element's atoms, and its marks are the means around their 10% and 90% points. Its count includes its share of the bonds, so a formally empty shell has one too.", "Energies are from the Fermi level, and states are counted down to −12 eV, or −17 for Sn 5s and Sn 5p. A shell may have gaps between its marks, so its centre is a mean and needn't be a level. Weight in a distant band can pull a mark far out, and the centre too.", "Densities of states are of both spins, and are converged to about 5%, except beside narrow peaks and in dips. Those at the Fermi level are averaged over about 0.1 eV, so beside a steep edge they take in its tail.", "The rest of the states lies in shells that aren't named, such as most elements' outer s, or in no orbital, as between the atoms. Most metals' empty p shells aren't projected on, so their neighbours' counts and shares take in part of that weight.", "The empty d shell of Sr is projected on for the shares, and not for the counts.", "The d shell of Sr is wide enough to take in part of the neighbours' states, so its weight at the Fermi level can be too high.", "These states are calculated without spin–orbit coupling, which would split Sn 5p."], "values": {"filled_shells": {"Ag 4d": {"electrons_per_atom": 9.8, "centre_eV": -4.77, "lower_mark_eV": -5.1, "upper_mark_eV": -4.3}, "Sn 5s": {"electrons_per_atom": 1.6, "centre_eV": -7.14, "lower_mark_eV": -8.7, "upper_mark_eV": -3.7}, "Sn 5p": {"electrons_per_atom": 3.6, "centre_eV": -1.75, "lower_mark_eV": -4.5, "upper_mark_eV": -0.5}}, "states_at_the_fermi_level_per_eV_per_atom": 0.26, "mean_states_per_eV_per_atom_in_ranges_from_the_fermi_level": {"−1.5 to 0 eV": 0.62, "−0.3 to 0 eV": 0.35, "0 to 0.3 eV": 0.21, "0 to 1.5 eV": 0.42}, "shares_at_the_fermi_level_percent": {"Sn 5p": 54, "Sr 4d": 36, "Ag 4d": 3, "Sn 5s": 2, "the rest": 6}, "states_at_the_fermi_level_per_eV_per_atom_of_its_element": {"Sr 4d": 0.22, "Ag 4d": 0.053, "Sn 5s": 0.01, "Sn 5p": 0.33}}, "structure": {"cell": {"a": 11.876, "b": 4.959, "c": 16.079, "beta": 110.45}, "sites": [["Sr", "4i", 0.047, 0, 0.3865], ["Sr", "4i", 0.0977, 0, 0.9201], ["Sr", "4i", 0.2453, 0, 0.2305], ["Ag", "4i", 0.249, 0, 0.6073], ["Sn", "4i", 0.3697, 0, 0.4564], ["Sn", "4i", 0.3877, 0, 0.9239], ["Sn", "4i", 0.4611, 0, 0.7663]], "relaxed_in": "r²SCAN", "starting_structure": "a calculated one from the Alexandria database"}, "ground_state": {"method": "r²SCAN", "program": "our DFT code", "energy_above_hull_meV_per_atom": 3, "magnetic_order": "none"}, "notes_on_the_results": {"notes": ["Within 1.5 eV of the Fermi level the density of states, per eV and atom and averaged over about 0.1 eV, is highest (0.86) at −0.85 eV. It stays above half of that from −1.83 to −0.48 eV, which reaches beyond those 1.5 eV. Within 1.5 eV of the Fermi level it is lowest (0.18) at +0.40 eV."]}, "run_times": {"this_property": ["Our DFT code, r²SCAN single point with density of states, 2 runs (14 atoms, 8×8×8 k-mesh, 15×15×15 k-mesh for the density of states): 4.7 to 4.9 min each on 16 vCPUs (AMD EPYC).", "Of these, the runs added for the analysis of the shells (methods run: r²SCAN) used 79 vCPU-minutes.", "Of these, the runs added for the analysis of the Fermi level (methods run: r²SCAN) used 75 vCPU-minutes.", "A calculation may also rest on runs that weren't added for it."]}}